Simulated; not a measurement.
{"formula": "Cs2AgSbCl6", "space_group": "Fm-3m", "property": "an insulator's quasiparticle gap, with spin–orbit coupling", "method": {"name": "G₀W₀ with spin–orbit coupling, starting from the crystal as relaxed in r²SCAN+rVV10", "program": "dft", "run_in": "G₀W₀ with spin–orbit coupling", "as_run": ["G₀W₀ from r²SCAN, by the DFT code, on the structure that r²SCAN+rVV10 relaxed in the DFT code, with the screening's full dependence on frequency and without phonons. Each band edge is then moved as spin–orbit coupling moves it in r²SCAN."], "by_quantity": ["band gap, least direct gap: G₀W₀ from r²SCAN, plus r²SCAN's shift by spin–orbit coupling"], "in_general": "One step of many-body perturbation theory corrects the band edges, usually r²SCAN's. With elements beyond Ni, each then moves as spin–orbit coupling moves it in r²SCAN. Excitons and phonons are left out. On 23 heavy-atom crystals it missed measured gaps by 0.2 eV on average and 0.9 at worst, mostly too wide. Beyond those, CsF's was 0.8 too narrow. Those tests extrapolated the basis, where this calculation takes the DFT code's correction for it, and their errors needn't hold where compact d or f levels form a band edge. The DFT code calculates the quasiparticle levels, and r²SCAN's with and without the coupling. Our own scripts extrapolate the first in k-points, apply the DFT code's correction for the incomplete basis, interpolate them onto the crystal's denser bands, and add the coupling's effect.", "caveats": ["No parameter was fitted to measurement, but r²SCAN is G₀W₀'s usual start here because it came nearest to measured gaps in tests, which may have included this crystal."]}, "notes": ["G₀W₀ from r²SCAN, by the DFT code, on the structure that r²SCAN+rVV10 relaxed in the DFT code, with the screening's full dependence on frequency and without phonons. Each band edge is then moved as spin–orbit coupling moves it in r²SCAN."], "caution": "Some of these results are doubtful; see the notes after them.", "values": {"band_gap_by_G₀W₀_plus_r²SCAN's_shift_by_spin–orbit_coupling_in_eV": 2.9, "least_direct_gap_by_G₀W₀_plus_r²SCAN's_shift_by_spin–orbit_coupling_in_eV": 3.91, "excess_of_the_least_direct_gap_over_the_band_gap_by_G₀W₀_plus_r²SCAN's_shift_by_spin–orbit_coupling_in_eV": 1.01}, "structure": {"cell": {"a": 10.616}, "sites": [["Cs", "8c", 0.25, 0.25, 0.25], ["Ag", "4a", 0, 0, 0], ["Sb", "4b", 0.5, 0.5, 0.5], ["Cl", "24e", 0.2512, 0, 0]], "relaxed_in": "r²SCAN+rVV10", "starting_structure": "a measured one from the Crystallography Open Database"}, "notes_on_the_results": {"notes": ["Band gap in G₀W₀, with spin–orbit coupling: 2.90 eV, indirect, from X to L. The least direct gap is 3.91 eV, at a point near k = (0.78, 0.44, 0.22). Here k is in the reciprocal axes of the conventional cell. Without the coupling the band gap is 2.94 eV. The steps and the error that follow are of that gap.", "In r²SCAN without rVV10, G₀W₀'s two edge states lie 1.58 eV apart. The quasiparticles' weights Z are 0.77 at the top and 0.79 at the bottom.", "Convergence: 16 k-points, with the screening and the empty bands cut off at 100 eV, give an unconverged 2.50 eV between the final edge states. Extrapolating the mesh, from 8 and 16 points, changes that by 0.00 eV. The DFT code's own correction for the incomplete basis, taken from two further runs on that finer mesh, one without it and one with it and with the program's own choice of bands and screening cutoff, changes those states' separation by +0.44 eV. An edge lies between the mesh's points, where the correction is interpolated. The numerical error is about ±0.25 eV, mostly from the basis. That error's share from the basis isn't measured for this crystal, but is taken as 40% of the correction, and at least 0.25 eV.", "The compact d levels of Ag converge very slowly with the basis in GW, so where they form a band edge, the gap rests on the DFT code's correction for that basis, and may be off by a few tenths of an eV."], "on_the_method": {"caveats": ["The compact d levels of Ag converge very slowly with the basis in GW, so where they form a band edge, the gap rests on the DFT code's correction for that basis, and may be off by a few tenths of an eV.", "An edge lies between the mesh's points, where the correction is interpolated. The numerical error is about ±0.25 eV, mostly from the basis. That error's share from the basis isn't measured for this crystal, but is taken as 40% of the correction, and at least 0.25 eV."], "uncertainty_of_the_calculation": {"band gap": "0.25 eV"}}}, "run_times": {"this_calculation": ["G₀W₀@r²SCAN quasiparticle energies with their ground state, 2 runs (10 atoms, 726 bands, 100 eV screening cutoff): 13 s (2×2×2 k-mesh) and 27 s (16 k-points) on 4 vCPUs.", "G₀W₀@r²SCAN quasiparticle energies without the basis correction, with their ground state (10 atoms, 16 k-points, 726 bands, 100 eV screening cutoff): 28 s on 4 vCPUs (Intel Xeon).", "G₀W₀@r²SCAN quasiparticle energies with the basis correction, with their ground state (10 atoms, 16 k-points, 405 bands, 101 eV screening cutoff): 24 s on 4 vCPUs (Intel Xeon).", "r²SCAN+rVV10 single point with band energies, 2 runs (10 atoms, 3×3×3 k-mesh, bands at 1 k-point): 6 to 9 s each on 4 vCPUs (Intel Xeon).", "r²SCAN single point, 2 runs (10 atoms): 5 s (3×3×3 k-mesh) and 6 s (5×5×5 k-mesh) on 4 vCPUs (AMD EPYC).", "r²SCAN single point with band energies, 3 runs (10 atoms, 3×3×3 k-mesh): from 6 s (bands at 1 k-point) to 8 s (bands at 14 k-points) on 4 vCPUs, summing to 22 s.", "r²SCAN+SOC single point with band energies (10 atoms, 3×3×3 k-mesh, with a search for the band edges over many further k-points): 11 s on 16 vCPUs (Intel Xeon).", "Together these used 12 vCPU-minutes."]}}